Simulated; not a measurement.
{"formula": "NbCr", "space_group": "Pm-3m", "property": "orbital make-up of the electronic states", "method": {"name": "r²SCAN, with Löwdin's projections of the states", "program": "our DFT code", "known_error": "In our tests on 61 crystals, our DFT code and VASP agreed within 0.05 eV on a centre and 1 point on a share nine times in ten, but another choice of orbitals often changes a share by 10 to 60% of itself, and typically moves a centre by 0.1 eV, or by 0.3 for an early metal's d and 0.7 for a metal's p."}, "notes": ["Our DFT code projects the states on free atoms' orbitals, made orthogonal by Löwdin's method, and our own script averages over energy, so counts and shares are approximate.", "A shell's centre is the mean energy of the middle 80% of its filled states, over all its element's atoms, and its marks are the means around their 10% and 90% points. Its count includes its share of the bonds, so a formally empty shell has one too.", "Energies are from the Fermi level, and states are counted down to −17 eV. A shell may have gaps between its marks, so its centre is a mean and needn't be a level. Weight in a distant band can pull a mark far out, and the centre too.", "Densities of states are of both spins, and are converged to about 5%, except beside narrow peaks and in dips. Those at the Fermi level are averaged over about 0.1 eV, so beside a steep edge they take in its tail.", "The rest of the states lies in shells that aren't named, such as most elements' outer s, or in no orbital, as between the atoms. Most metals' empty p shells aren't projected on, so their neighbours' counts and shares take in part of that weight.", "The remaining notes are on the crystal's structure and ground state.", "r²SCAN puts the magnetic metals Cr, Fe and Co too low in energy beside many of their compounds, so one that has been made can seem unstable, most of all where that element is among its competing phases.", "r²SCAN can give a metal moments that are too large, or that the real one lacks, and can choose the wrong order."], "structure": {"cell": {"a": 3.106}, "sites": [["Nb", "1a", 0, 0, 0], ["Cr", "1b", 0.5, 0.5, 0.5]], "relaxed_in": "r²SCAN", "starting_structure": "a calculated one from the Alexandria database"}, "values": {"filled_shells": {"Nb 4d": {"electrons_per_atom": 4.2, "centre_eV": -2.15, "lower_mark_eV": -3.7, "upper_mark_eV": -0.6}, "Cr 3d": {"electrons_per_atom": 5.1, "centre_eV": -1.58, "lower_mark_eV": -3.2, "upper_mark_eV": -0.4}}, "states_at_the_fermi_level_per_eV_per_atom": 0.97, "mean_states_per_eV_per_atom_in_ranges_from_the_fermi_level": {"−1.5 to 0 eV": 1.44, "−0.3 to 0 eV": 1.19, "0 to 0.3 eV": 0.78, "0 to 1.5 eV": 0.59}, "shares_at_the_fermi_level_percent": {"Cr 3d": 56, "Nb 4d": 29, "the rest": 15}, "states_at_the_fermi_level_per_eV_per_atom_of_its_element": {"Nb 4d": 0.56, "Cr 3d": 1.08}}, "ground_state": {"method": "r²SCAN", "program": "our DFT code", "energy_above_hull_meV_per_atom": 169, "magnetic_order": "ferromagnetic"}, "notes_on_the_results": {"notes": ["Within 1.5 eV of the Fermi level the density of states, per eV and atom and averaged over about 0.1 eV, is highest (2.04) at −1.05 eV. It stays above half of that from −2.43 to −0.03 eV, which reaches beyond those 1.5 eV. Within 1.5 eV of the Fermi level it is lowest (0.37) at +0.85 eV."]}, "run_times": {"this_property": ["Our DFT code, r²SCAN single point with density of states (2 atoms, 11×11×11 k-mesh, 21×21×21 k-mesh for the density of states, spin-polarised): 10 s on 4 vCPUs (AMD EPYC)."]}}